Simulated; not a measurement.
{"reaction": "RuCpMe(CO)2 → RuCpMe(CO) + CO", "what": "Loss of CO from dicarbonyl(cyclopentadienyl)(methyl)ruthenium as a neutral molecule, in the gas", "ligands": {"Cp": "cyclopentadienyl", "Me": "methyl", "CO": "carbonyl"}, "about": "Each species is calculated as one uncharged molecule in vacuum, in its lowest form found, whatever its form in a real solid, liquid or vapour. Molecules are chosen to fill series, and some have never been made.", "series": ["Loss of CO from RuCp(CO)2Z as a neutral molecule, in the gas"], "method": {"program": "The DFT code, in Gaussian basis sets, with all electrons and scalar relativity (X2C).", "structures": "Shapes, conformers and spins were searched with the learned potential OrbMol-v2. The lowest few of each spin were then relaxed in PBE0-D3(BJ), which also gave the harmonic vibrations. That used x2c-TZVPPall on C and H, and the energies' basis on other atoms.", "energies": "Single points on those structures, each with a search for lower electronic states, in x2c-TZVPPall (quadruple zeta from K on) with added diffuse functions, and with no counterpoise correction. Open shells are unrestricted, and so is a singlet where that lowers it. Each species has the spin that is lowest in ωB97M-V, which is the main method. ωB97M(2) is a double hybrid. Its second-order term can fail badly for a partly filled d shell, above all in the first row.", "CCSD(T)": "On restricted Hartree–Fock orbitals, in x2c-TZVPPall, plus MP2's change on going to x2c-QZVPPall with added diffuse functions. Hf to Hg instead have cc-pwCVTZ-PP and cc-pwCVQZ-PP, with core potentials. The valence is correlated, with any shells just under it, and the rest is frozen. It isn't extrapolated to a complete basis.", "thermal_terms": "An ideal gas at 1 bar, of rigid rotors with PBE0-D3(BJ)'s unscaled harmonic vibrations. The entropy of modes under about 100 cm⁻¹ is damped by Grimme's formula. Only one conformer counts, so entropies and free energies of floppy molecules are rough. All the methods share these terms, and the spin–orbit shift.", "charges_and_bond_orders": "Intrinsic charges and spin populations come from the DFT code's own form of intrinsic atomic orbitals, and bond orders are Wiberg–Mayer indices in similar orbitals.", "spin_orbit_coupling": "Its shift is that of self-consistent two-component PBE0, in a triple-zeta basis with spin–orbit core potentials on heavy atoms. A light degenerate radical has its first-order lowering instead, and a free F, Cl or Br atom has its hydride's shift plus that lowering (an atom's from the DFT code's built-in PBE atom)."}, "check_against_measurements": "On 25 measured binding enthalpies of neutral ligands (mostly CO on transition metals, and amines and ethers on group 13), ωB97M-V is off by a mean of 13 kJ/mol (12%), and misses the marks that were set beforehand. Its changes between like molecules are 52% off, and 23 of the 27 clear ones have the right sign. The other methods' mean errors are PBE0-D3(BJ) 14% (a miss), r²SCAN-D4 17% (a miss), ωB97M(2) 27% (a miss), CCSD(T) 9.9% on 18. CCSD(T)'s leaves out 2 cases with a free Cu atom or opposed spins, withheld by a rule made after this check showed that such values can be far off.", "check_of_the_search": "Of 139 random reactions that were searched again, with 2.5 times the effort and other random starts, 0 of 263 species and 2 of 32 saddles came out over 4 kJ/mol lower. The largest fall in a barrier was 41 kJ/mol (13%). The reaction enthalpies moved by a mean of 0.1 kJ/mol (0.04%). That leaves out 1 whose repeat hadn't ended.", "products_less_reactants": {"enthalpy_at_298_K_kJ_per_mol": {"ωB97M-V": 193.3, "PBE0-D3(BJ)": 223.2, "r²SCAN-D4": 234.1, "ωB97M(2)": 212.6, "CCSD(T)": 206.0}, "agreement": "The 5 values agree on its sign. They span 41 kJ/mol, or 21% of ωB97M-V's.", "its_parts_kJ_per_mol": {"ωB97M-V electronic energy": 205.6, "spin–orbit shift": -0.5, "PBE0-D3(BJ) zero-point energy": -15.7, "heating to 298 K": 3.9}, "PBE0-D3(BJ)_entropy_at_298_K_J_per_mol_K": 168, "ωB97M-V_Gibbs_energy_at_1_bar_kJ_per_mol": {"298 K": 143, "500 K": 109, "700 K": 75}, "D3(BJ)_dispersion's_part_of_PBE0's_value_kJ_per_mol": 10.9}, "the_broken_bond_in_PBE0-D3(BJ)": {"ligand": "CO", "distances_Å": {"Ru–C": 1.852}, "bond_order": 1.09, "relaxed_force_constant_N_per_m": 349, "ligand's_intrinsic_charge_e": -0.06, "ligand's_Bader_charge_e": -0.18, "electronic_energy_to_part_the_unrelaxed_fragments_kJ_per_mol": 269, "their_relaxation_afterwards_kJ_per_mol": {"the rest": -31, "the ligand": -3}}, "ceilings_on_the_rate": {"method": "A rough ceiling, as no path was searched: the equilibrium constant, times the rate at which the two products would rejoin if every collision of hard spheres 5 Å across did so, and at most kT/h. A barrier to rejoining, a change of spin or the need to line up makes the real rate lower, perhaps by powers of ten. It's the forward rate alone, in the high-pressure limit, so a small molecule at a reactor's pressure can be far slower, and a surface far faster. The rates aren't checked against measurements, and an error of 10 kJ/mol changes one 8-fold at 300 °C. The methods share their entropies, whose error can be tenfold too, and isn't in the spread.", "200 °C": {"log10_of_the_rate_per_s": {"ωB97M-V": -2.6, "PBE0-D3(BJ)": -5.9, "r²SCAN-D4": -7.1, "ωB97M(2)": -4.7, "CCSD(T)": -4.0}, "spread_across_methods_in_powers_of_ten": 4.5, "in_ωB97M-V": {"set_by": "the products' parting", "ΔH_kJ_per_mol": 193, "log10_of_the_prefactor_of_exp(−ΔH/RT)_per_s": 18.7}}, "300 °C": {"log10_of_the_rate_per_s": {"ωB97M-V": 1.1, "PBE0-D3(BJ)": -1.6, "r²SCAN-D4": -2.6, "ωB97M(2)": -0.7, "CCSD(T)": -0.1}, "spread_across_methods_in_powers_of_ten": 3.7, "in_ωB97M-V": {"set_by": "the products' parting", "ΔH_kJ_per_mol": 192, "log10_of_the_prefactor_of_exp(−ΔH/RT)_per_s": 18.6}}, "400 °C": {"log10_of_the_rate_per_s": {"ωB97M-V": 3.7, "PBE0-D3(BJ)": 1.4, "r²SCAN-D4": 0.5, "ωB97M(2)": 2.2, "CCSD(T)": 2.7}, "spread_across_methods_in_powers_of_ten": 3.2, "in_ωB97M-V": {"set_by": "the products' parting", "ΔH_kJ_per_mol": 192, "log10_of_the_prefactor_of_exp(−ΔH/RT)_per_s": 18.6}}}, "species": [{"species": "RuCpMe(CO)2", "name": "dicarbonyl(cyclopentadienyl)(methyl)ruthenium", "formula": "C8H8O2Ru", "spin": "singlet", "spins_tried": ["singlet", "triplet", "quintet"], "starts_relaxed": {"by the learned potential": 38, "by DFT, until clearly higher": 5}, "in_PBE0-D3(BJ)": {"bonds_to_the_centre": [{"ligand": "Cp", "count": 1, "binds": "by 5 of its 5 possible donor atoms", "distances_Å": {"Ru–C": [2.262, 2.264, 2.265, 2.266, 2.269]}, "sum_of_those_bonds'_orders": 1.11, "ligand's_intrinsic_charge_e": -0.3}, {"ligand": "Me", "count": 1, "distances_Å": {"Ru–C": 2.134}, "bond_order": 0.71, "relaxed_force_constant_N_per_m": 196, "ligand's_intrinsic_charge_e": -0.23}, {"ligand": "CO", "count": 2, "distances_Å": {"Ru–C": 1.852}, "bond_order": 1.09, "relaxed_force_constant_N_per_m": 349, "ligand's_intrinsic_charge_e": -0.06}], "angles_degrees": {"C–Ru–C": [87, 90], "C–Ru–Cp": [119, 130]}, "centre's_charge_e": {"intrinsic": 0.65, "Bader": 0.78}, "dipole_moment_D": 3.34, "highest_filled_level_eV": -6.7, "orbital_gap_eV": 6.02, "zero_point_energy_kJ_per_mol": 365.3, "entropy_at_298_K_J_per_mol_K": 435, "strongest_harmonic_infrared_bands_[cm⁻¹,km/mol]": [[602, 51], [823, 58], [2067, 968], [2120, 789], [3047, 45]], "atoms_Å": "Ru 0.000 0.000 0.000; C -0.928 1.647 -1.242; C 0.437 1.991 -0.987; C 0.595 2.148 0.406; C -0.670 1.903 1.027; C -1.600 1.609 0.003; H -1.372 1.479 -2.210; H 1.207 2.115 -1.731; H 1.509 2.411 0.914; H -0.883 1.963 2.082; H -2.638 1.357 0.149; C -1.564 -1.415 0.323; H -2.079 -1.160 1.250; H -1.218 -2.445 0.396; H -2.269 -1.349 -0.507; C 0.939 -0.896 1.321; O 1.517 -1.436 2.148; C 0.662 -1.180 -1.265; O 1.065 -1.899 -2.058"}}, {"species": "RuCpMe(CO)", "name": "carbonyl(cyclopentadienyl)(methyl)ruthenium", "formula": "C7H8ORu", "spin": "singlet", "spins_tried": ["singlet", "triplet", "quintet"], "starts_relaxed": {"by the learned potential": 54, "by DFT, until clearly higher": 4}, "in_PBE0-D3(BJ)": {"bonds_to_the_centre": [{"ligand": "Cp", "count": 1, "binds": "by 5 of its 5 possible donor atoms", "distances_Å": {"Ru–C": [2.134, 2.149, 2.217, 2.24, 2.267]}, "sum_of_those_bonds'_orders": 1.67, "ligand's_intrinsic_charge_e": -0.2}, {"ligand": "Me", "count": 1, "distances_Å": {"Ru–C": 2.037}, "bond_order": 0.77, "relaxed_force_constant_N_per_m": 135, "ligand's_intrinsic_charge_e": -0.3}, {"ligand": "CO", "count": 1, "distances_Å": {"Ru–C": 1.862}, "bond_order": 1.13, "relaxed_force_constant_N_per_m": 304, "ligand's_intrinsic_charge_e": -0.11}], "angles_degrees": {"C–Ru–C": [92], "C–Ru–Cp": [127, 132]}, "centre's_charge_e": {"intrinsic": 0.6, "Bader": 0.7}, "dipole_moment_D": 2.77, "highest_filled_level_eV": -6.22, "orbital_gap_eV": 3.98, "zero_point_energy_kJ_per_mol": 336.3, "entropy_at_298_K_J_per_mol_K": 405, "strongest_harmonic_infrared_bands_[cm⁻¹,km/mol]": [[370, 41], [524, 30], [2066, 1035], [2819, 34], [3086, 50]], "atoms_Å": "Ru 0.000 0.000 0.000; C 0.973 -0.295 1.970; C 0.013 0.762 2.107; C 0.379 1.835 1.277; C 1.514 1.409 0.523; C 1.905 0.108 0.987; H 0.976 -1.225 2.515; H -0.852 0.741 2.753; H -0.144 2.771 1.172; H 2.039 1.991 -0.218; H 2.755 -0.454 0.634; C 0.052 -1.861 -0.828; H 0.698 -2.589 -0.335; H 0.081 -2.005 -1.906; H -1.002 -2.054 -0.501; C -0.455 0.789 -1.624; O -0.658 1.377 -2.588"}}, {"species": "CO", "name": "carbon monoxide", "formula": "CO", "smiles": "[C-]#[O+]", "spin": "singlet"}], "run_times": ["search over shapes, conformers and spins, with the learned potential OrbMol-v2, 3 runs (2 to 19 atoms): 11 to 199 s each on 4 vCPUs (AMD EPYC, Intel Xeon).", "PBE0-D3(BJ) relaxations and vibrations, in the DFT code, 2 runs (17 to 19 atoms): 457 to 636 s each on 8 vCPUs (AMD EPYC).", "single points in four functionals, with PBE0's charges and bond orders, in the DFT code, 2 runs (17 to 19 atoms): 328 to 495 s each on 8 vCPUs (AMD EPYC, Intel Xeon).", "PBE0-D3(BJ) relaxations and vibrations, in the DFT code (2 atoms): 6 s on 4 vCPUs (AMD EPYC).", "single points in four functionals, with PBE0's charges and bond orders, in the DFT code (2 atoms): 9 s on 4 vCPUs (AMD EPYC).", "PBE0 single points without and with spin–orbit coupling, in the DFT code, 2 runs (17 to 19 atoms): 19 to 29 s each on 8 vCPUs (AMD EPYC).", "CCSD(T) in a triple-zeta basis, and MP2 in a quadruple-zeta one, in the DFT code (19 atoms): 23 s on one H200.", "CCSD(T) in a triple-zeta basis, and MP2 in a quadruple-zeta one, in the DFT code (17 atoms): 528 s on 16 vCPUs (AMD EPYC).", "PBE0 single points without and with spin–orbit coupling, in the DFT code (2 atoms): 3 s on 4 vCPUs (AMD EPYC).", "CCSD(T) in a triple-zeta basis, and MP2 in a quadruple-zeta one, in the DFT code (2 atoms): 3 s on 4 vCPUs (AMD EPYC).", "PBE0-D3(BJ) single points of the two unrelaxed fragments, in the DFT code (17 atoms): 49 s on 8 vCPUs (AMD EPYC)."]}